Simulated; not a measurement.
{"formula": "IrBr3Cl", "space_group": "Cc", "property": "magnetic ground state among collinear orders", "method": {"name": "r²SCAN+rVV10", "program": "The DFT code, and the DFT code for spin–orbit coupling, in r²SCAN's locally collinear form", "known_error": "On oxides and halides that come out as metals without a U in our tests, it told rightly whether a magnet has a net moment or is an antiferromagnet in 25 of 44, and gave moments to 32 of 38 that have no magnetic order. Its competing phases and elements may have used any of our builds. Put on one zero, their energies agreed within 0.13 meV per atom in nine of ten, but about one magnetic run in fifty ended in another state."}, "notes": ["The moments are spins alone, and a site's is that within a sphere whose radius is about 0.4 of its atom's shortest bond. That holds only a third to three quarters of a 4d or 5d ion's spin.", "A label such as Br2 counts that element's sites, in the structure's order.", "The values with spin–orbit coupling rest on a further run, with no atom moved and the spins started along c. All the others leave it out.", "The ground state's two gaps alone don't show whether spin–orbit coupling has inverted the bands.", "Without a U, r²SCAN+rVV10 can turn an insulating oxide or halide with moments into a metal.", "The magnetic orders were compared without spin–orbit coupling, which is strong on Ir, and can change which is lowest.", "r²SCAN+rVV10 can give a metal moments that are too large, or that the real one lacks, and can choose the wrong order."], "caution": "Some of these results are doubtful; see the notes after them.", "structure": {"cell": {"a": 7.163, "b": 14.078, "c": 6.296, "beta": 124.94}, "sites": [["Ir", "4a", 0, 0.0673, 0], ["Br", "4a", 0.229, 0.0639, 0.4821], ["Br", "4a", 0.2501, 0.1838, 0.0088], ["Br", "4a", 0.2663, 0.4382, 0.0172], ["Cl", "4a", 0.2625, 0.3217, 0.4878]], "relaxed_in": "r²SCAN+rVV10", "starting_structure": "a calculated one from the Alexandria database"}, "values": {"magnetic_order": "antiferromagnetic", "kind_of_order_is_decided_in_this_method": false, "net_moment_μB_per_formula_unit": 0.0, "site_moments_μB": {"Ir": [0.36, -0.36], "Br2": [0.15, -0.15], "Cl": [0.1, -0.1]}, "with_spin_orbit": {"sizes_of_spin_moments_μB": {"Ir": 0.2}}, "without_it_on_the_same_k_points": {"sizes_of_spin_moments_μB": {"Ir": 0.37}}, "list_of_orders": [{"order": "the ground state's order (spins opposed in half of the Ir–Ir pairs at 3.67 Å and none at 6.02 Å)", "energy_meV_per_magnetic_atom": -1.0}, {"order": "parallel spins", "energy_meV_per_magnetic_atom": 0}, {"order": "spins opposed in all of the Ir–Ir pairs at 3.67 Å and none at 6.02 Å", "energy_meV_per_magnetic_atom": 1.6}, {"order": "spins opposed in all of the Ir–Ir pairs at 3.67 Å and half at 6.02 Å", "energy_meV_per_magnetic_atom": 2.7}]}, "ground_state": {"method": "r²SCAN+rVV10", "program": "The DFT code, and the DFT code for spin–orbit coupling, in r²SCAN's locally collinear form", "energy_above_hull_meV_per_atom": 50}, "notes_on_the_results": {"notes": ["By their coarse meshes of k-points, the list's energies can be several meV off.", "The magnetic order is undecided, since the lowest states are too close to rank with confidence. One of them has a net moment of 1.0 μB per formula unit, and the values are for another. Spins are opposed in half of the Ir–Ir pairs at 3.67 Å. The spins form (1 1 −1) layers 2.0 to 3.5 Å apart, two up and two down.", "This is the lowest state found from 15 collinear starts. The list's distances and energies, per Ir, are from rougher runs with fewer k-points, on the structure relaxed from parallel spins. With the two compared states relaxed and with the full k-points, this state lies 1.9 meV per Ir below parallel spins. The list leaves out further states, from +3.4 up.", "The run with the coupling has a gap of 0.06 eV, and the ground state has none without it, where one under 0.05 eV counts as none. With the coupling, single spins ended up to 36° from their starting order and axis, so its changes include that.", "With spin–orbit coupling, Ir's spin density can point many ways within each atom, and r²SCAN has no unique form for that. The run with it takes the locally collinear form, which follows the spin's direction at each point. The gap and Ir's spin can depend strongly on that choice, and on the code. The projected form, which is the DFT code's default and takes only the spin along one axis, tends to give narrower gaps, and the multicollinear form wider ones. None is known to be the most accurate.", "The integral of the spin density's size, whatever its direction, is 0.87 μB per formula unit with the coupling and 0.92 without it."]}}